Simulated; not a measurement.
{"formula": "Cs2LaPrS4", "space_group": "P2/m", "property": "effective masses", "method": {"name": "r²SCAN+rVV10 without spin–orbit coupling or phonons, as the bare bands' conductivity masses, averaged over each edge's carriers at 300 K", "program": "Our DFT code and BoltzTraP2 26.3.1", "known_error": "We have no test with 4f electrons in the core, and in our tests against HSE06 with spin–orbit coupling, r²SCAN's mean masses were 8% off for the electrons of 12 semiconductors and 13% off for the holes of nine, which were mostly too light."}, "notes": ["A carrier's mass is the harmonic mean over directions.", "The distance to the next band is the least at one k-point, among the states within 0.1 eV of the edge.", "Real 4f levels, which are left out, can lie within the gap, and then take the place of a band edge.", "Coordinates of k are in the reciprocal axes of the conventional cell.", "The remaining notes are on the crystal's structure and ground state.", "Pr is calculated as trivalent, with its 4f electrons held in the core, so their moment and levels are left out. Its PAW file is pslibrary's, regenerated with an added f projector that was set by agreement with VASP.", "The gap in r²SCAN+rVV10 is usually too narrow, but the 4f levels that are left out, above all Pr's and Tb's, can really lie inside a wide gap, and make the real one narrower still."], "structure": {"cell": {"a": 7.407, "b": 4.276, "c": 8.417, "beta": 107.05}, "sites": [["Cs", "1a", 0, 0, 0], ["Cs", "1e", 0.5, 0.5, 0], ["La", "1f", 0, 0.5, 0.5], ["Pr", "1g", 0.5, 0, 0.5], ["S", "2m", 0.2319, 0, 0.6897], ["S", "2n", 0.272, 0.5, 0.3103]], "relaxed_in": "r²SCAN+rVV10", "starting_structure": "a calculated one from the Alexandria database"}, "values": {"electron_mass_mₑ": 0.58, "electron_masses_by_direction_mₑ": {"along b": 0.54, "at 10° from a": 0.55, "at 10° from the normal to the ab plane": 0.64}, "electron_density_of_states_mass_mₑ": 1.0, "effective_density_of_conduction_states_at_300_K_per_cm3": 2.6e+19, "conduction_bottom_at": "zone-boundary point k = (0.5, 0.5, −0.5)", "distance_to_the_next_conduction_band_eV": 0.02, "hole_mass_mₑ": 1.4, "hole_masses_by_direction_mₑ": {"at 3° from a": 1.1, "along b": 1.1, "at 3° from the normal to the ab plane": 2.7}, "hole_density_of_states_mass_mₑ": 2.9, "effective_density_of_valence_states_at_300_K_per_cm3": 1.2e+20, "valence_top_at": "Γ", "distance_to_the_next_valence_band_eV": 0.0}, "ground_state": {"method": "r²SCAN+rVV10", "program": "our DFT code", "energy_above_hull_meV_per_atom": 2, "magnetic_order_without_4f_moments": "none"}, "notes_on_the_results": {"notes": ["The conduction band comes within 0.02 eV of its bottom at Γ too.", "Two bands meet at the valence top, to within 5 meV."]}, "run_times": {"this_property": ["Our DFT code, r²SCAN+rVV10 single point with band energies (8 atoms, 36 k-points, bands at 64 k-points): 16 s on 4 vCPUs (Intel Xeon).", "Our DFT code, r²SCAN+rVV10 single point with band energies, 5 runs (8 atoms, 36 k-points): from 9 s (bands at 257 k-points) to 16 s (bands at 320 k-points) on 16 vCPUs (Intel Xeon), summing to 54 s.", "BoltzTraP2, band interpolation and Boltzmann transport (8 atoms, 7 bands, 701 irreducible k-points): 34 s on 4 vCPUs (Intel Xeon).", "Together these used 18 vCPU-minutes."]}}